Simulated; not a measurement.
{"formula": "Cu3Hf3S8", "space_group": "R-3m", "property": "magnetic moments under pressure", "method": {"name": "r²SCAN, from cells of slightly less and more volume with the shape and atoms relaxed, at 0 K", "program": "dft", "known_error": "In our tests of r²SCAN on three strongly magnetic metals, the net moment's fall with pressure was within 12% of the measured one in two of them, but three times too small in YFe₂, and in 29 crystals whose d ln m/d ln V was 1 or more, another meta-GGA found no magnetic order in half, and typically differed by a factor of two in the rest."}, "notes": ["The values leave out spin–orbit coupling.", "The remaining notes are on the crystal's structure and ground state.", "r²SCAN can give a metal moments that are too large, or that the real one lacks, and can choose the wrong order."], "caution": "Some of these results are doubtful; see the notes after them.", "structure": {"cell": {"a": 7.304, "c": 17.658}, "sites": [["Cu", "3a", 0, 0, 0], ["Cu", "6c", 0, 0, 0.3824], ["Hf", "9d", 0.5, 0, 0.5], ["S", "6c", 0, 0, 0.2492], ["S", "18h", 0.1601, 0.8399, 0.084]], "relaxed_in": "r²SCAN", "starting_structure": "a calculated one from the Alexandria database"}, "values": {"log_moment_slope_with_log_volume": null, "hydrostatic_bulk_modulus_GPa": 87.5}, "ground_state": {"method": "r²SCAN", "program": "dft", "energy_above_hull_meV_per_atom": 23, "magnetic_order": "antiferromagnetic"}, "notes_on_the_results": {"notes": ["With 2% less and more volume (steps of 0.02 in ln V), and the shape and atoms relaxed, in the same magnetic order, the pressure changes by +1.84 and −1.66 GPa, which is a bulk modulus of 87.5 GPa. Each 1% of volume changes a by 0.31% and c by 0.39%.", "The moments are too weak for a slope, at 0.050 μB per atom. From the squeezed cell to the stretched one, the integral of the spin density's size is 0.048, 0.050 and 0.051 μB per atom.", "Its elastic constants didn't settle whether the structure is mechanically stable, and these results are for it with its symmetry kept."]}, "run_times": {"this_property": ["r²SCAN relaxation in a fixed cell, 5 runs (28 atoms, 196 k-points, spin-polarised): from 91 s (2 steps) to 4.0 min (5 steps) on 16 vCPUs (Intel Xeon), summing to 11 min."]}}